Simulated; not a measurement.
{"property": "capture of carriers at a defect's level", "host": "silicon", "formula": "Si", "space_group": "Fd-3m", "defect": "S on a site of Si next to an interstitial Ni", "symbol": "S_Si–Ni_i", "level": "(0/-1)", "method": "Every value is calculated by DFT, and not measured, in our plane-wave PAW DFT code. Each is under its method's name: the screened hybrid HSE06; DD-r²SCAN, which is r²SCAN with a share of 1/ε∞ = 0.089 of unscreened exact exchange; the middle-range hybrid HISS; or plain r²SCAN, whose gap is too narrow. The cell has 216 sites, on r²SCAN's lattice, with a shifted 2×2×2 k-mesh and smooth cutoffs centred on 360 eV (HSE06 and HISS) and 480 eV (DD-r²SCAN and r²SCAN). Each charge's start came from a search of many sites, shapes and spins in r²SCAN and HSE06, on an earlier build. HSE06 relaxed those starts. To find two states that a downhill path joins, one charge's structure is then given the other charge and relaxed. Each method relaxed both states at those spins, and followed each along the line through the minima, with closed shells kept unpolarised. Lower electronic states were searched for at both minima's structures, and not at the other points. The points take a looser SCF tolerance than the default, which moved a test's energy by under 0.2 meV. Where the carrier leaves its orbital on the defect, the difference of the two curves is extended as a straight line. Levels have Kumagai and Oba's correction (Phys. Rev. B 89, 195205), and count from that method's own band edges. Cross-sections follow Alkauskas, Yan and Van de Walle (Phys. Rev. B 90, 075202), on each method's anharmonic curves. All take HSE06's electron–phonon coupling with the bands within 26 meV of the edge, uncorrected for the cell's charge, and a point charge's Sommerfeld factor at HSE06's harmonic mean mass. That analysis is by our own code. There is no spin–orbit coupling, dispersion term, vibrational entropy or narrowing of the gap by vibrations.", "lab_check": {"result": "This kind missed most of the marks that were set before it was compared with measurements. Only its levels passed. The figures are HSE06's, mostly for Si, Ge and GaN, and no gate oxide or silicon nitride was checked.", "levels": "Passed in HSE06 and DD-r²SCAN, and missed in the other two. 55 of 57 were found, and missed by 0.13 eV on average (10% of the gap), and by up to 0.67. DD-r²SCAN's missed by 0.13, HISS's by 0.18 and r²SCAN's by 0.28. Differences within a host missed by 0.14 eV, which is 90% of their mean size, though those over 0.2 eV had the right sign in 93% of pairs. The only three in oxides (Ga₂O₃ and ZnO) were all about 0.4 eV too shallow (34 to 71% of their depth). HSE06's gaps of GaN and AlN are 8% too narrow, and the other hybrids' 5 to 16% too wide. Oxides' gaps may be further off.", "relaxation_energies": "Missed. 20 were too large by 0.17 eV on average (53% of the measured mean), as an offset and not a factor, and the other hybrids' were larger still. In GaN about 0.07 eV of that comes from how the measured ones are defined. Changes within a host were good to 28%, and those over 0.1 eV had the right sign in 96% of pairs. Ten phonon energies were 37% too low, largely as they leave out the ions beyond the cell.", "light": "Missed. All 16 energies were too low, by 0.45 eV on average (17%; DD-r²SCAN's missed by 12% and HISS's by 11%) and by up to 1.3 in ZnO, though changes over 0.2 eV within a host all had the right sign. Ten widths in GaN were within 11% on average, but their order was unreliable.", "cross_sections": "Missed badly. 30 of 44 got a value. The 16 that release under three times their relaxation energy were off by a median factor of 10, and by up to 10⁵. The other 14 were off by a median factor of about 6,000, and by up to 10¹⁰ or more, nearly all too low, as were all 7 at attractive centres.", "barriers": "Missed. The cross-sections' own had a value for only 11, which missed by 0.02 eV on average, or as much as their size. Of the 16 classical barriers on the curves, 8 were under 0.1 eV, and the rest were 0.12 to 2.3 eV. So a high barrier or a small cross-section here doesn't show that the real capture is slow."}, "known_error": "A random sample, of 69 levels of 25 defects, was repeated in HSE06 in a cell about twice as large, at one k-point. In gaps over 2 eV the levels moved by 0.3% of the gap on average, the relaxation energies by 1.5% of their mean and the barriers by 5% of theirs. In narrower gaps those were 1.3%, 7% and 27%, the last mostly in a few cases. Cross-sections typically moved under twofold, but at worst by over 10⁵ (in Ge). By the later, fuller set of those repeats, about one in nine distances between the minima, and one in seven Huang–Rhys factors, moved by 10% or more. Searching 26 crossings in all coordinates changed their barriers by about 20% of their mean, and lowered 5 by over 0.1 eV. In a small cell, VASP's HSE06 repeated 172 sums of the two relaxation energies to 0.3% of their mean in the wider gaps, and to 0.5% in the narrower. In one more it ended in another electronic state, and was 55% higher. A barrier that rests on an extended curve is rough. Searching 61 defects again, with three times the random moves, found a lower state at 7 of their 183 stable charges (4%).", "definitions": "Q is the mass-weighted distance along the straight line from the higher charge's minimum (x = 0) to the lower's (x = 1). A charge's relaxation energy is its energy at the other's structure above its own minimum. Its phonon energy is from the cell's curvature along Q about that minimum, and its Huang–Rhys factor counts the phonons in its relaxation. A barrier on the curves is the least classical energy at which the two states meet, with the carrier at its band's edge. Tunnelling or a crossing off the line can make a real activation energy far lower, and a repulsive centre's field adds to it. Marcus's is (released − λ)²/4λ, for the mean relaxation energy λ, where the two are within twofold. A capture is inverted if it releases more than the final charge's relaxation energy. Light's energies are vertical ones, between the level and that band's edge. They're given where they lie in the gap and both charges keep the carrier on the defect, and don't show that it glows. A width is at half height, for a Gaussian. It takes one vibration along the line for all those in the cell, and so is narrower than they would give wherever soft and stiff ones both take part. A cross-section is for direct capture by many phonons alone, into one final structure, and is the coefficient over √(3kT/m), with the density-of-states mass. It leaves out capture through excited or hydrogen-like states, other vibrations, Auger capture and light, so a real one can be far larger. The carrier is taken to be in its band, though many oxides trap holes by themselves. A host's atom between the sites, with an empty site beside it, has sometimes just swung aside by about 1 Å, with its bonds whole. A small v is a vacancy.", "notes_with_values_in_HSE06_unless_they_name_another_method": ["Some of these results are doubtful; see the notes after them."], "band_gap_eV": {"HSE06": 1.14, "DD-r²SCAN": 1.15, "HISS": 1.42, "r²SCAN": 0.77}, "level_above_valence_band_eV": {"HSE06": 0.74, "DD-r²SCAN": 0.71, "HISS": 0.89, "r²SCAN": 0.54}, "distance_between_the_minima_u½Å": {"HSE06": 1.46, "DD-r²SCAN": 1.35, "HISS": 1.5, "r²SCAN": 1.25}, "longest_move_of_an_atom_Å": {"HSE06": 0.1, "DD-r²SCAN": 0.09, "HISS": 0.11, "r²SCAN": 0.08}, "states": [{"charge": 0, "net_spin_μB": 0, "structure_in_HSE06": "One S lies between the sites, with 2 Si at 2.13 to 2.14 Å and 1 Ni at 2.20 Å. One Ni lies on a 4-fold site of Si, with 1 S at 2.20 Å and 4 Si at 2.24 to 2.30 Å. Those two atoms are 2.20 Å apart. Of the host's other atoms, these have drawn apart: Si–Si from 2.36 to 3.74 Å.", "relaxation_energy_eV": {"HSE06": 0.11, "DD-r²SCAN": 0.1, "HISS": 0.13, "r²SCAN": 0.08}, "phonon_energy_meV": {"HSE06": 21, "DD-r²SCAN": 21, "HISS": 22, "r²SCAN": 21}, "Huang_Rhys_factor": {"HSE06": 5.3, "DD-r²SCAN": 4.6, "HISS": 5.9, "r²SCAN": 3.8}}, {"charge": -1, "net_spin_μB": 1, "structure_in_HSE06": "One S lies between the sites, with 2 Si at 2.13 to 2.14 Å and 1 Ni at 2.20 Å. One Ni lies on a 4-fold site of Si, with 1 S at 2.20 Å and 4 Si at 2.22 to 2.28 Å. Those two atoms are 2.20 Å apart. Of the host's other atoms, these have drawn apart: Si–Si from 2.36 to 3.72 Å.", "relaxation_energy_eV": {"HSE06": 0.11, "DD-r²SCAN": 0.1, "HISS": 0.13, "r²SCAN": 0.08}, "phonon_energy_meV": {"HSE06": 21, "DD-r²SCAN": 22, "HISS": 22, "r²SCAN": 21}, "Huang_Rhys_factor": {"HSE06": 5.3, "DD-r²SCAN": 4.7, "HISS": 5.9, "r²SCAN": 4.0}}], "electron_capture": {"reaction": "S_Si–Ni_i(0) + e⁻ → S_Si–Ni_i(-1)", "centre": "neutral", "energy_released_eV": {"HSE06": 0.4, "DD-r²SCAN": 0.44, "HISS": 0.54, "r²SCAN": 0.23}, "barrier_rests_on_an_extended_curve_in": "HSE06 and DD-r²SCAN", "barrier_on_the_curves_eV": {"HSE06": 0.19, "DD-r²SCAN": 0.28, "HISS": 0.33, "r²SCAN": 0.06}, "Marcus's_barrier_eV": {"HSE06": 0.19, "DD-r²SCAN": 0.29, "HISS": 0.31, "r²SCAN": 0.07}, "emitted_light_eV": {"HSE06": 0.29, "DD-r²SCAN": 0.34, "HISS": 0.4, "r²SCAN": 0.15}, "its_width_at_0_K_eV": {"HSE06": 0.11, "DD-r²SCAN": 0.11, "HISS": 0.13, "r²SCAN": 0.1}, "absorbed_light_that_frees_the_carrier_eV": {"HSE06": 0.51, "DD-r²SCAN": 0.54, "HISS": 0.67, "r²SCAN": 0.31}, "doubts_on_the_cross_section": "In HSE06 the capture releases over three times its relaxation energy, where one vibration gives far too little, and other routes usually take over.", "direct_multiphonon_cross_section_at_300_K_cm²": {"HSE06": 6.4e-18, "DD-r²SCAN": 6.8e-19, "HISS": 2e-19, "r²SCAN": 1.9e-16}, "its_range_among_the_hybrids_in_decades": 1.5, "in_HSE06": {"coupling_eV_per_u½Å": 0.0053, "coupling_taken_at": "S_Si–Ni_i(-1)", "Sommerfeld_factor_at_300_K": 1.0, "coefficient_at_300_K_cm³_per_s": 1.3e-10, "cross_section_cm²": {"150 K": 6.2e-19, "450 K": 2.4e-17}, "its_activation_energy_near_300_K_eV": 0.09}}, "hole_capture": {"reaction": "S_Si–Ni_i(-1) + h⁺ → S_Si–Ni_i(0)", "centre": "attractive", "energy_released_eV": {"HSE06": 0.74, "DD-r²SCAN": 0.71, "HISS": 0.89, "r²SCAN": 0.54}, "barrier_rests_on_an_extended_curve_in": "HSE06, DD-r²SCAN, HISS and r²SCAN", "barrier_on_the_curves_eV": {"HSE06": "over 0.6", "DD-r²SCAN": "over 0.5", "HISS": "over 0.6", "r²SCAN": "0.7 to over 2.5, by where the extension begins"}, "Marcus's_barrier_eV": {"HSE06": 0.88, "DD-r²SCAN": 0.92, "HISS": 1.09, "r²SCAN": 0.64}, "emitted_light_eV": {"HSE06": 0.63, "DD-r²SCAN": 0.61, "HISS": 0.76, "r²SCAN": 0.46}, "its_width_at_0_K_eV": {"HSE06": 0.11, "DD-r²SCAN": 0.11, "HISS": 0.13, "r²SCAN": 0.09}, "absorbed_light_that_frees_the_carrier_eV": {"HSE06": 0.85, "DD-r²SCAN": 0.81, "HISS": 1.02, "r²SCAN": 0.63}, "no_cross_section": "The curves give none."}, "agreement_between_methods": {"the_level_lies": {"in the gap's upper half": "HSE06, DD-r²SCAN, HISS and r²SCAN"}, "the_electron's_capture_is": {"inverted": "HSE06, DD-r²SCAN, HISS and r²SCAN"}, "the_hole's_capture_is": {"inverted": "HSE06, DD-r²SCAN, HISS and r²SCAN"}, "range_of_λ_among_the_hybrids_as_percent_of_its_mean": 27}, "atoms_in_HSE06": {"orbital_that_takes_the_carrier": "By Löwdin's projections at x = 0.5 and one k-point, which can make like atoms differ, it has 20% on Si4 (mostly p), 19% on Si5 (mostly p) and 16% on Ni1 (mostly d), and 10% on the half of the atoms that is furthest from the defect.", "bonds_and_near_distances_that_change_most_Å_from_0_to_-1": ["Si8–Si4 2.424 → 2.377", "Si5–Si7 2.425 → 2.381", "Si10–Si8 2.400 → 2.368", "Si9–Si7 2.403 → 2.373", "Si3–Ni1 2.241 → 2.218", "Si1–Ni1 2.260 → 2.241"], "columns": "atom | place at x = 0, in Å from the defect's middle | move to x = 1, in Å | moments at x = 0 and 1, in μB", "nearest_atoms": ["Ni1 | 0.07 0.52 -0.97 | 0.03 0.00 -0.01 | 0.00 0.34", "S1 | -0.07 -0.52 0.97 | 0.02 0.02 0.00 | 0.00 0.03", "Si1 | -1.87 -0.33 -0.16 | 0.04 0.01 -0.03 | 0.00 0.01", "Si2 | 0.51 -2.37 1.88 | -0.01 0.01 -0.01 | 0.00 0.01", "Si3 | -1.18 1.80 -2.32 | 0.02 0.00 0.04 | 0.00 0.01", "Si4 | 1.55 -0.58 -2.29 | -0.07 -0.06 -0.04 | 0.00 0.11", "Si5 | 1.61 1.79 0.16 | -0.07 0.07 0.02 | 0.00 0.11", "Si6 | 1.72 -0.84 3.18 | 0.00 0.01 -0.02 | 0.00 0.00", "Si7 | 0.18 3.18 1.54 | 0.02 0.05 0.04 | 0.00 0.04", "Si8 | 0.19 -2.02 -3.68 | 0.02 -0.06 -0.05 | 0.00 0.04", "Si9 | 1.52 4.58 2.96 | 0.00 0.03 0.04 | 0.00 0.02", "Si10 | 1.52 -3.45 -5.08 | 0.00 -0.04 -0.04 | 0.00 0.03"]}, "curves_in_HSE06": {"columns": "x | Q in u½Å | the cell's energy in eV above its own minimum, of S_Si–Ni_i(0) | of S_Si–Ni_i(-1). Brackets mark a point that the curve leaves out, as one charge's electrons are changing their state there or before it, and a dash one that wasn't obtained.", "points": ["-5.07 | -7.40 | 2.575 | –", "-3.65 | -5.32 | 1.384 | –", "-2.35 | -3.43 | 0.592 | (1.185)", "-1.13 | -1.64 | 0.139 | 0.498", "0.00 | 0.00 | 0.000 | 0.112", "0.25 | 0.36 | 0.007 | 0.063", "0.50 | 0.73 | 0.028 | 0.028", "0.75 | 1.09 | 0.062 | 0.007", "1.00 | 1.46 | 0.110 | 0.000", "2.11 | 3.08 | 0.486 | 0.142", "3.28 | 4.79 | 1.147 | 0.600", "4.49 | 6.55 | (1.742) | (1.110)", "7.21 | 10.51 | – | (3.479)"]}, "repeats": {"HSE06_in_64_sites_at_one_k_point": {"level_above_valence_band_eV": 0.84, "distance_u½Å": 1.24, "relaxation_energies_eV": [0.1, 0.11], "barriers_eV": {"electron": 0.09, "hole": 1.79}, "sum_of_that_cell's_own_two_relaxation_energies_at_those_structures_eV": {"HSE06 in our DFT code": 0.213, "HSE06 in VASP 6.6.1, at 600 eV": 0.213, "the RPA on HSE06's orbitals, in our DFT code, for which one k-point is rough, above all in a narrow gap": 0.204}}, "HSE06_in_512_sites_at_one_k_point": {"level_above_valence_band_eV": 0.76, "distance_u½Å": 1.56, "relaxation_energies_eV": [0.11, 0.12], "barriers_eV": {"electron": 0.16, "hole": "over 0.6"}, "cross_sections_at_300_K_cm²": {"electron": 1.4e-17}}, "electron's_barrier_in_HSE06_by_a_search_in_all_coordinates_eV": "0.18, by extrapolation"}, "host_crystal": {"primitive_cell_Å": ["0.0000 2.7221 -2.7221", "-2.7221 -2.7221 0.0000", "0.0000 2.7221 2.7221"], "supercell_matrix": [[-3, -6, -3], [-3, 0, 3], [-3, 0, -3]], "nearest_image_Å": 16.3, "means_over_directions_in_HSE06": {"optical_permittivity": 11.22, "static_permittivity": 11.2}, "masses_of_one_band_and_valley_in_HSE06": {"electron": {"density_of_states": 0.32, "harmonic_mean": 0.26}, "hole": {"density_of_states": 0.57, "harmonic_mean": 0.22}}}, "notes_on_the_results": {"notes_with_values_in_HSE06_unless_they_name_another_method": ["This S_Si–Ni_i(0) lies 0.25 eV above the lowest that was found at that charge, and so is metastable. The level between the two charges' lowest states is at 0.98 eV from the valence band's edge.", "In S_Si–Ni_i(0), S has left its site.", "In S_Si–Ni_i(-1), S has left its site.", "In r²SCAN the range of the hole's barrier includes an extension from a point at which two orbitals seem to mix, which tends to be too high."]}, "run_times": ["HSE06 relaxation and search for lower electronic states in our DFT code, 4 runs (217 atoms): 43 to 64 s each on one H200.", "HSE06 in our DFT code: both charges' relaxations, the points of both curves, and the searches for lower electronic states, 3 runs (65 to 513 atoms): 70 to 880 s each on one H200.", "HSE06 relaxation of the perfect supercell, and band edges in the primitive cell, in our DFT code, 2 runs (216 to 512 atoms): 15 to 26 s each on one H200.", "HSE06 electron–phonon couplings with the band edges in our DFT code, 2 runs (217 to 513 atoms): 297 to 995 s each on one H200.", "DD-r²SCAN in our DFT code: both charges' relaxations, the points of both curves, and the searches for lower electronic states (217 atoms): 667 s on one H200.", "DD-r²SCAN relaxation of the perfect supercell, and band edges in the primitive cell, in our DFT code (216 atoms): 21 s on one H100.", "HISS in our DFT code: both charges' relaxations, the points of both curves, and the searches for lower electronic states (217 atoms): 544 s on one H200.", "HISS relaxation of the perfect supercell, and band edges in the primitive cell, in our DFT code (216 atoms): 27 s on one H200.", "r²SCAN in our DFT code: both charges' relaxations, the points of both curves, and the searches for lower electronic states (217 atoms): 1,911 s on 32 vCPUs (AMD EPYC).", "r²SCAN relaxation of the perfect supercell, and band edges in the primitive cell, in our DFT code (216 atoms): 62 s on 32 vCPUs (AMD EPYC).", "HSE06 relaxation of the perfect supercell, and band edges in the primitive cell, in our DFT code (64 atoms): 10 s on one H100.", "HSE06 search for the two states' crossing in all coordinates, in our DFT code, 2 runs (217 atoms): 480 to 3,506 s each on one H200.", "two points in the RPA on HSE06's orbitals in our DFT code, in the small cell, 2 runs (65 atoms): 164 to 240 s each on one H200."]}